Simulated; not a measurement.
{"formula": "CuZnGe2O6", "space_group": "C2/c", "property": "altermagnetism and spin splitting", "method": {"name": "r²SCAN+U (U = 3 eV on Cu)", "program": "dft", "known_error": "Its classing of a given order agreed with a second analysis for all 137 antiferromagnets in our tests, so it is as sure as the calculated order and structure."}, "notes": ["These values belong to the calculated collinear order, which may well not be the real one, and another order would have others.", "In the calculated order, spins are opposed in all of the Cu–Cu pairs at 4.96 Å and in none at 5.16 Å. The real crystal's pattern can be another.", "The remaining notes are on the crystal's structure and ground state.", "In our tests on ten oxides and oxychlorides of divalent Cu, the gap in r²SCAN with a U missed measured ones by 0.4 eV on average, and was from 1.0 too narrow to 0.4 too wide.", "r²SCAN+U can choose the wrong magnetic order, or give one to a crystal that really has none."], "caution": "The crystal's structure or ground state is in some doubt; see the notes after the results.", "values": {"is_altermagnet": false, "largest_spin_moment_within_a_sphere_μB": 0.74}, "structure": {"cell": {"a": 9.786, "b": 9.078, "c": 5.162, "beta": 103.98}, "sites": [["Cu", "4e", 0, 0.2671, 0.25], ["Zn", "4e", 0, 0.907, 0.25], ["Ge", "8f", 0.1991, 0.4072, 0.7728], ["O", "8f", 0.1173, 0.0896, 0.1344], ["O", "8f", 0.1157, 0.2548, 0.6058], ["O", "8f", 0.14, 0.4338, 1.0715]], "relaxed_in": "r²SCAN+U (U = 3 eV on Cu)", "starting_structure": "a calculated one from the Alexandria database"}, "ground_state": {"method": "r²SCAN+U", "program": "dft", "energy_above_hull_meV_per_atom": 39, "magnetic_order": "antiferromagnetic"}, "notes_on_the_results": {"notes": ["It isn't an altermagnet, since an inversion takes one spin's atoms to the other's, which makes the two spins' bands the same at every k-point. None of the orders that were searched is one.", "The remaining notes are on the crystal's structure and ground state.", "The crystal's relaxation moved far from the starting structure."]}}